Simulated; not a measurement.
{"formula": "Sr2FeAlO6", "space_group": "Fm-3m", "property": "optical response and colour of a metal", "method": {"name": "r²SCAN+U (U = 2.5 eV on Fe)", "program": "dft", "known_error": "In our tests on 21 metals, its reflectance near 633 nm missed the measured one by 4 percentage points in the median, but by 19 to 28 in copper, TiN and AuAl₂, and in an earlier test by 38 in VN."}, "notes": ["The spectrum is that of independent particles, without local fields or spin–orbit coupling. The free electrons' damping isn't calculated, but taken as 0.1 eV. The transitions between bands are smeared by 0.1 eV, and their lifetimes, which would smooth peaks and dips, are left out.", "A reflectance is a flat surface's at normal incidence, and the colour is that of its mirror reflection in daylight. They and ε are means over polarisations. The film is free-standing and has that mean ε, and the sunlight is AM1.5G. The sphere is far smaller than the wavelength, and a value for a range is a mean over photon energy. The dip is the lowest clear local minimum from 390 to 750 nm, and its place is only rough.", "These are the figures of the magnetic order that is given, and can change much with that order. The plasma energy and colour can be far off if the moments are false. Its magnetic order, with its orbitals, has less symmetry than the structure, and so adds to any difference between polarisations. Domains, or warmth, would average that part out.", "The remaining notes are on the crystal's structure and ground state.", "r²SCAN+U can choose the wrong magnetic order, or give one to a crystal that really has none."], "caution": "The crystal's structure or ground state is in some doubt; see the notes after the results.", "values": {"unscreened_plasma_energy_of_free_electrons_eV": null, "lowest_plasmon_eV": null, "interband_onset_eV": 0.77, "reflectance_percent": {"450 nm": 29, "550 nm": 34, "633 nm": 39, "650 nm": 39}, "permittivity_at_633_nm": {"ε1": 3.7, "ε2": 11}, "dip_in_reflectance": {"wavelength_nm": 570, "reflectance_percent": 32}, "interband_ε2": {"0.5 eV": 0.61, "0.75 eV": 0.95, "1 eV": 1.9, "1.25 eV": 4.6, "1.5 eV": 8.8, "2 eV": 10, "3 eV": 3.6, "5 eV": 1.9}, "colour_CIELAB": {"L*": 65, "a*": -3, "b*": 8, "C*": 9}, "sunlight_absorbed_by_an_opaque_piece_percent": 67, "daylight_through_a_10_nm_film_percent": 46, "width_of_hyperbolic_range_eV": null, "absorption_of_a_small_sphere_in_water_um2_per_um3": {"400 to 700 nm": 24, "700 to 1350 nm": 3.3}, "mean_interband_ε2_from_800_to_2500_nm": 3.2}, "structure": {"cell": {"a": 7.562}, "sites": [["Sr", "8c", 0.25, 0.25, 0.25], ["Fe", "4a", 0, 0, 0], ["Al", "4b", 0.5, 0.5, 0.5], ["O", "24e", 0.2474, 0, 0]], "relaxed_in": "r²SCAN+U (U = 2.5 eV on Fe)", "starting_structure": "a calculated one from the Alexandria database"}, "ground_state": {"method": "r²SCAN+U", "program": "dft", "energy_above_hull_meV_per_atom": 59, "magnetic_order": "antiferromagnetic"}, "notes_on_the_results": {"notes": ["In this method it is a semimetal, whose few free carriers depend on how the Fermi level is smeared. Their plasma energy comes out about 0.7 eV (0.8 at 27° from b, 0.8 at 27° from a and 0.5 along c), which is too rough to count as a value, and the plasmon gets none either.", "Up to 8 eV, the mean ε₂ of the transitions between bands has local peaks of 11 at 1.8 eV, 5.4 at 4.1 eV, 2.8 at 6.2 eV and 1.1 at 7.5 eV. It first reaches 1 at 0.77 eV.", "Between 0.5 and 5 eV, a small sphere of it in water absorbs with its most prominent peak at 4.40 eV, where its cross-section for each volume is 71 μm² per μm³ and ε is −0.33 + 3.6i for the polarisation that absorbs most. The sphere's plasmon needs ε₁ near −3.5 and a small ε₂.", "From 2.44 eV to 2.55 eV, ε₁ is negative for one polarisation and positive for another, and that is the widest of several such stretches. But to count as hyperbolic it has to be larger in size than ε₂ in both, and no such range is 0.05 eV wide. Within that stretch it comes nearest at 2.48 eV, where ε is −0.42 + 7.1i along c and 1.3 + 7.4i along a.", "The order of its spins splits polarisations that the structure makes alike, so its contrast between polarisations and any hyperbolic range may owe something to that order, and aren't given as values.", "The remaining notes are on the crystal's structure and ground state.", "The crystal comes out as a metal with its U, which suits insulators: a U favours moments, and an order of charges or orbitals that would open a gap can be missed."]}, "run_times": {"this_property": ["r²SCAN+U single point with independent-particle optics (20 atoms, 512 k-points, 178 bands, k·p interpolation between the k-points, spin-polarised): 60 s on 16 vCPUs (AMD EPYC)."]}}